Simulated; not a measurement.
{"formula": "Bi2Ge2O7", "space_group": "C2/m", "property": "vacancy", "of": {"defect": "Ge vacancy", "charge": 0}, "method": {"name": "r²SCAN supercell, relaxed in a fixed cell", "program": "dft", "known_error": "In 25 pure metals the vacancy's energy was 0.3 eV from the measured one on average and up to 1.1 eV off, and five vacancies other than O's in compounds with a gap were 0.2 to 1.1 eV too low; no alloy or metallic compound was checked, and of magnetic compounds only two oxides, whose O vacancies were 0.3 and 0.9 eV too high."}, "notes": ["Only the neutral defect was calculated, though in a crystal with a gap a charged one may cost less.", "The values leave out spin–orbit coupling.", "The remaining notes are on the crystal's structure and ground state.", "With spin–orbit coupling a gap in r²SCAN is usually too narrow, so it needn't be nearer the real one than the gap without."], "caution": "Some of these results are doubtful; see the notes after them.", "values": {"formation_energy_with_its_atom_put_in_its_element_eV": null, "element_as": null, "change_of_net_moment_muB": null}, "structure": {"cell": {"a": 7.324, "b": 9.102, "c": 4.935, "beta": 99.45}, "sites": [["Bi", "4g", 0, 0.2992, 0], ["Ge", "4i", 0.2296, 0, 0.4336], ["O", "2c", 0, 0, 0.5], ["O", "4i", 0.3816, 0, 0.7513], ["O", "8j", 0.2614, 0.1588, 0.2494]], "relaxed_in": "r²SCAN", "starting_structure": "a calculated one, made by putting other elements into a structure from the Materials Project or the Crystallography Open Database and relaxing it with the learned potential PET-OMat"}, "ground_state": {"method": "r²SCAN", "program": "dft", "energy_above_hull_meV_per_atom": 48, "magnetic_order": "none"}, "notes_on_the_results": {"notes": ["Those differ slightly, which adds to the error of any difference between the runs, and can by itself fail a check.", "Another defect let the crystal relax to a form that is 4 meV per atom lower, so the crystal is unstable at 0 K.", "Its energy isn't settled. Of the 45 atoms over 5.2 Å away, it moves 2 by more than the 0.5 Å that is allowed. The largest such move is O's 0.65 Å, so the supercell may be too small for it, or the crystal unstable. In a supercell of 88 atoms that repeats every 11.3 Å, the calculation gave 7.18 eV for the vacancy, against Ge (space group Fd-3m). The vacancy is set against the supercell relaxed without it, which lies 0.06 eV under the undistorted crystal. The cell's net moment changed by 2.00 μB. A lone vacancy's energy in this crystal may be very different, so nothing here counts as a value. A learned potential (PET-OMat) finds the crystal itself ready to distort, as DFT does, so DFT started from the undistorted crystal. There was no general search for other minima, and one may be lower. Nine further starting structures for DFT had a new bond or two between the vacancy's anions, or one anion moved into the empty site. One of the first kind gave the lowest form. Its lead over the other forms may include the crystal's own gain.", "The remaining notes are on the crystal's structure and ground state.", "Learned potentials relaxed some other structures of this formula and put them higher, and DFT didn't calculate them, so one may still be lower.", "Without spin–orbit coupling, a wide gap in r²SCAN of an oxide of Bi is typically within about 10% of the measured edge of absorption."]}, "run_times": {"this_property": ["The learned potential PET-OMat, relaxations of a supercell with a vacancy (87 atoms, 1 defect position): 2.3 min on 16 vCPUs (AMD EPYC).", "r²SCAN relaxation in a fixed cell, 15 runs (4 k-points): from 39 s (88 atoms, 10 steps) to 2.8 min (87 atoms, spin-polarised, 22 steps) on 16 vCPUs (AMD EPYC), summing to 21 min.", "r²SCAN single point, 26 runs: from 27 s (87 atoms, 4 k-points, spin-polarised) to 86 s (87 atoms, 18 k-points, spin-polarised) on 16 vCPUs (AMD EPYC), summing to 17 min.", "r²SCAN single point, 2 runs (11 atoms): 6 s (32 k-points) and 12 s (144 k-points) on 4 vCPUs (AMD EPYC).", "r²SCAN single point (87 atoms, 4 k-points, spin-polarised): 2.4 min on 16 vCPUs (AMD EPYC).", "Together these used 11 vCPU-hours.", "Its runs, timed or not, include those on the perfect crystal, but not any shared ones behind its element's energy."]}}